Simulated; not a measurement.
{"formula": "Cd2SeS", "space_group": "P3m1", "property": "point defect", "of": {"defect": "interstitial S"}, "method": {"name": "HSE06 supercell at one k-point, with the atoms held where r²SCAN+rVV10 left them after a search in PBEsol, and corrected for its size", "program": "VASP 6.6.1, with our DFT code for the band gap and the permittivities, and pydefect 0.10.1 for the correction", "known_error": "This sort of defect wasn't checked systematically, but donors' levels deeper than 0.1 eV were 0.3 eV from measured ones on average, and anion vacancies' 0.5 eV."}, "notes": ["Charges from +2 to −2 were calculated, in a supercell of 48 atoms whose images lie 10.9 Å apart. There, at one mean-value k-point, away from Γ, VASP relaxed 17 defect structures with PBEsol, and then, with r²SCAN+rVV10, the best at each charge that the defect held. A relaxation stops, often at its first step in the second functional, once it is predicted to gain under 4 meV more in the first or 8 meV in the second, and that gain is counted. One that runs out of steps may have up to 50 meV left. The size correction (after Kumagai and Oba) uses a static permittivity of 9.1 to 9.6 by axis.", "Each charge's spin was chosen at a k-point that splits degenerate levels, and in PBEsol unless another came close there, so a higher one may be the true one. Only its likeliest places were calculated, so a lower one may have been missed. Only the nearest neighbours are listed, so longer bonds may be left out.", "The remaining notes are on the crystal's structure and ground state.", "The gap in r²SCAN+rVV10 is typically 20 to 30% too narrow, by our tests."], "structure": {"cell": {"a": 4.227, "c": 6.896}, "sites": [["Cd", "1a", 0, 0, 0], ["Cd", "1b", "1/3", "2/3", 0.4787], ["Se", "1a", 0, 0, 0.6162], ["S", "1b", "1/3", "2/3", 0.111]], "relaxed_in": "r²SCAN+rVV10", "starting_structure": "a calculated one from the Materials Project"}, "values": {"host_band_gap_eV": 1.73, "stable_charges": [1, 0], "transition_levels": [{"charges": "+1/0", "above_valence_band_eV": 0.24, "below_conduction_band_eV": 1.49}]}, "ground_state": {"method": "r²SCAN+rVV10", "program": "our DFT code", "energy_above_hull_meV_per_atom": 7, "magnetic_order": "none"}, "notes_on_the_results": {"notes": ["VASP then ran HSE06 on five of the defect's structures and on the perfect cell, with the atoms held. Those are the states that were stable in r²SCAN or might become so, and the hybrid hasn't tested any other charge. The valence-band top is the perfect cell's highest level, moved by r²SCAN's step from its k-point to the true top, and the gap of 1.7 eV is HSE06's by our DFT code.", "As the Fermi level rises through the gap, the defect's charge goes from +1 to 0. (+1/0) lies 0.24 eV above the valence-band top and 1.49 eV below the conduction-band bottom. No negative state was found to be stable in the gap (though the crossing (0/−2) lies only 0.34 eV inside the conduction band).", "Counting from the valence-band top, the study from r²SCAN+rVV10's energies, in the same gap, has (+1/0) at 0.26 eV.", "At a charge of 0, it has 1 S at 2.06 Å and 1 Cd at 2.51 Å, and one S atom has moved 1.1 Å away from it. At a charge of +1, with one unpaired electron and 70% of the atoms' spin on two S, it has 1 S at 2.00 Å, and one S atom has moved 1.1 Å away from it."]}, "run_times": {"this_property": ["Our DFT code, r²SCAN single point, 2 runs (4 atoms): 7 s (144 k-points) and 11 s (450 k-points) on 4 vCPUs (AMD EPYC).", "Our DFT code, r²SCAN single point with band energies, 3 runs (4 atoms): from 7 s (144 k-points, bands at 3 k-points) to 11 s (240 k-points, bands at 4 k-points) on 4 vCPUs (AMD EPYC), summing to 28 s.", "Our DFT code, HSE06 single point (4 atoms, 196 k-points): 14 s on 16 vCPUs (AMD EPYC).", "Our DFT code, r²SCAN DFPT Γ-point phonons, permittivity and Born charges with their ground state (4 atoms, 243 k-points, further k-points of its own for the field's response): 39 s on 16 vCPUs (AMD EPYC).", "pydefect, finite-size charge corrections, 30 runs: 2 to 4 s each on 4 vCPUs, summing to 91 s.", "Its runs, timed or not, include those on the perfect crystal, and the semilocal search for the defect's structures."]}}